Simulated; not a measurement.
{"formula": "Pd4Au5", "space_group": "Immm", "property": "plasma frequency and Fermi velocity", "method": {"name": "r²SCAN", "program": "The DFT code and BoltzTraP2 26.3.1", "known_error": "In our tests on 28 metals, its plasma frequencies missed the measured ones by 13% in the median and were mostly too high, most of all in the magnets Fe and FeSn, at 1.7 and 2.6 times the measured."}, "notes": ["BoltzTraP2 interpolated the bands from 612 irreducible k-points. The sums over the Fermi surface are at 300 K, without spin–orbit coupling. The plasma frequency is Drude's, unscreened. All electrons are taken to have one mean free path λ, which isn't calculated. Correlations that make electrons heavier are left out."], "caution": "The crystal's structure or ground state is in some doubt; see the notes after the results.", "values": {"plasma_frequency_eV": 5.92, "rms_fermi_velocity_1e5_m_per_s": 7.43, "resistivity_times_mean_free_path_1e-16_ohm_m2": 11.5, "lowest_plasma_frequency_eV": 5.79, "highest_plasma_frequency_eV": 6.11, "resistivity_times_mean_free_path_along_best_axis_1e-16_ohm_m2": 9.83, "resistivity_times_mean_free_path_along_worst_axis_1e-16_ohm_m2": 13.0}, "structure": {"cell": {"a": 2.873, "b": 8.562, "c": 11.944}, "sites": [["Pd", "8l", 0, 0.3323, 0.3329], ["Au", "2a", 0, 0, 0], ["Au", "4g", 0, 0.3311, 0], ["Au", "4i", 0, 0, 0.3278]], "relaxed_in": "r²SCAN", "starting_structure": "a calculated one from the Alexandria database"}, "ground_state": {"method": "r²SCAN", "program": "dft", "energy_above_hull_meV_per_atom": 22, "magnetic_order": "none"}, "notes_on_the_results": {"notes": ["The plasma frequency is 6.11 eV along a, 5.86 along b and 5.79 along c, with a root mean square of 5.92. On their own k-mesh, these sums have 0.40 states per eV and atom at the Fermi level.", "The resistivity times λ is 9.83 × 10⁻¹⁶ Ω m² along a, 12.0 along b and 13.0 along c, with a harmonic mean of 11.5.", "The remaining notes are on the crystal's structure and ground state.", "Another structure of this formula, one from OQMD in space group I4/mmm, lies 13 meV per atom below the crystal."]}, "run_times": {"this_property": ["r²SCAN single point with band energies, 5 runs (9 atoms, 375 k-points): from 14 s (bands at 102 k-points) to 25 s (bands at 320 k-points) on 16 vCPUs (Intel Xeon), summing to 1.8 min.", "BoltzTraP2, band interpolation and Boltzmann transport, 3 runs (9 atoms, 11 bands): from 17 s (102 irreducible k-points) to 23 s (612 irreducible k-points) on 4 vCPUs (AMD EPYC), summing to 57 s.", "Together these used 32 vCPU-minutes."]}}